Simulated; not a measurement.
{"formula": "BiGa2SbO8", "space_group": "Cmmm", "property": "electric field gradients and quadrupole couplings", "method": {"name": "r²SCAN", "program": "dft", "known_error": "In our tests on 74 crystals, 83 quadrupole couplings of various elements lay typically 10% from the measured ones, and within 25% four times in five, though small ones can be far off."}, "notes": ["The gradients are for atoms at rest. Vzz is the tensor's principal value of largest size. A coupling is the size of eQVzz/h, for the isotope's tabulated quadrupole moment Q (Stone, IAEA, INDC(NDS)-0833, 2021, and for Bi arXiv:2503.19488). A site's number counts its element's sites in the structure's order. The gradients are calculated with harder PAW data than usual, which can change the gradients at elements other than Bi by about a tenth.", "Spin–orbit coupling is left out, which can move the gradients at and beside Bi and Sb. In our tests it moved some heavy elements' by next to nothing, and Bi's in Bi₂Se₃ by over half."], "caution": "Some of these results are doubtful; see the notes after them.", "structure": {"cell": {"a": 6.463, "b": 6.634, "c": 6.288}, "sites": [["Bi", "2a", 0, 0, 0], ["Ga", "4l", 0, 0.5, 0.2572], ["Sb", "2d", 0, 0, 0.5], ["O", "4g", 0.3171, 0, 0], ["O", "4h", 0.305, 0, 0.5], ["O", "8n", 0, 0.1999, 0.2624]], "relaxed_in": "r²SCAN", "starting_structure": "a calculated one from the Alexandria database"}, "values": {"sites": {"Bi": {"Vzz_1e21_V_per_m2": 29.3, "asymmetry": 0.84, "Vzz_axis": "along b", "isotope": "209Bi", "quadrupole_coupling_size_MHz": 299, "highest_NQR_line_MHz": 46.8}, "Ga": {"Vzz_1e21_V_per_m2": -3.32, "asymmetry": 0.2, "isotope": "69Ga", "quadrupole_coupling_size_MHz": 13.7, "highest_NQR_line_MHz": 6.91}, "Sb": {"Vzz_1e21_V_per_m2": -7.61, "asymmetry": 0.96, "isotope": "121Sb", "quadrupole_coupling_size_MHz": 99.9, "highest_NQR_line_MHz": 26.6}, "O1": {"Vzz_1e21_V_per_m2": -11.9, "asymmetry": 0.88, "isotope": "17O", "quadrupole_coupling_size_MHz": 7.38, "highest_NQR_line_MHz": 1.99}, "O2": {"Vzz_1e21_V_per_m2": -11.2, "asymmetry": 0.64, "isotope": "17O", "quadrupole_coupling_size_MHz": 6.92, "highest_NQR_line_MHz": 1.94}, "O3": {"Vzz_1e21_V_per_m2": -12.5, "asymmetry": 0.2, "isotope": "17O", "quadrupole_coupling_size_MHz": 7.71, "highest_NQR_line_MHz": 2.3}}}, "ground_state": {"method": "r²SCAN", "program": "dft", "energy_above_hull_meV_per_atom": 60, "magnetic_order": "none"}, "notes_on_the_results": {"notes": ["By Löwdin's projections, Bi's p orbital along the axis of Vzz holds 0.52 electrons, and the two across it 0.55 each on average. These counts move charge from anions to cations, so they compare only between sites with like neighbours, and to about 0.03 electron. In our tests an imbalance of under 0.2 electron followed the gradient poorly.", "Where the asymmetry is near 1, Vzz's sign and axis say little.", "The remaining notes are on the crystal's structure and ground state.", "At its size, the gap in r²SCAN is typically 20 to 40% too narrow, by our tests, and can be under half the real one."]}, "run_times": {"this_property": ["r²SCAN single point with electric field gradients (12 atoms, 256 k-points, 800 eV cutoff): 36 s on 4 vCPUs (AMD EPYC).", "r²SCAN single point (12 atoms, 256 k-points): 17 s on 4 vCPUs (AMD EPYC).", "Together these used 3.5 vCPU-minutes."]}}